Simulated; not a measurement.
{"formula": "RbBF4", "space_group": "Cmcm", "property": "spin–orbit splittings at the band edges", "method": {"name": "r²SCAN with spin–orbit coupling", "program": "dft", "known_error": "In our tests on 11 semiconductors with no atom heavier than tellurium, r²SCAN's split-off energies were typically 5% under the measured ones (in Carrier and Wei, arXiv:cond-mat/0403409), while its gaps are usually too narrow, and its spin splittings have had only one test against measurement (Sakano et al., arXiv:1205.3005)."}, "notes": ["The bands, and so the gap, were made self-consistent with spin–orbit coupling, with no atom moved.", "The crystal has an inversion, which with time reversal keeps every level twofold, so no band's spins are split.", "Coordinates of k are in the reciprocal axes of the conventional cell.", "The remaining notes are on the crystal's structure and ground state.", "The gap of a halide in r²SCAN is typically 25 to 35% too narrow, by our tests."], "structure": {"cell": {"a": 7.726, "b": 7.054, "c": 7.932}, "sites": [["Rb", "4c", 0, 0.1825, 0.25], ["B", "4c", 0, 0.6808, 0.25], ["F", "8f", 0, 0.2032, 0.6064], ["F", "8g", 0.1476, 0.5651, 0.25]], "relaxed_in": "r²SCAN", "starting_structure": "a guess, made by putting other elements into another crystal's structure, and relaxing or resizing it with learned potentials"}, "values": {"r²SCAN_gap_without_the_coupling_eV": 8.44, "r²SCAN_gap_with_the_coupling_eV": 8.43, "valence_top_at": "zone-boundary point k = (1, 0, 0)", "conduction_bottom_at": "Γ", "valence_spin_splitting_meV": 0, "valence_spin_splitting_coefficient_α_eV_Å": 0, "conduction_spin_splitting_meV": 0, "conduction_spin_splitting_coefficient_α_eV_Å": 0}, "ground_state": {"method": "r²SCAN", "program": "dft", "energy_above_hull_meV_per_atom": 27, "magnetic_order": "none"}, "notes_on_the_results": {"notes": ["Without the coupling, neither edge is a threefold level that lies clear of the other bands, so no split-off energy is given.", "The remaining notes are on the crystal's structure and ground state.", "The crystal lies 27 meV per atom above another structure of this formula, a measured one (COD 9012413) in space group Pnma."]}, "run_times": {"this_property": ["r²SCAN+SOC single point with band energies (12 atoms, 48 k-points, with a search for the band edges over many further k-points): 13 s on 16 vCPUs (Intel Xeon)."]}}